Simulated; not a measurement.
{"formula": "AuTeSe4", "space_group": "C2/m", "property": "Mössbauer parameters", "of": {"nucleus": "197Au"}, "method": {"name": "r²SCAN+rVV10", "program": "dft", "known_error": "Those of linear gold(I) were 11 to 38% too small, and those of square-planar gold(III) up to 1.9 mm/s off, most of all where the measured one is near zero."}, "notes": ["Spin–orbit coupling is left out, which can move the gradients at and beside Au and Te. In our tests it moved some heavy elements' by next to nothing, and Bi's in Bi₂Se₃ by over half."], "structure": {"cell": {"a": 12.603, "b": 3.845, "c": 7.713, "beta": 124.34}, "sites": [["Au", "2a", 0, 0, 0], ["Te", "2d", 0, 0.5, 0.5], ["Se", "4i", 0.1712, 0, 0.7929], ["Se", "4i", 0.3497, 0, 0.7586]], "relaxed_in": "r²SCAN+rVV10", "starting_structure": "a calculated one from the Alexandria database"}, "values": {"sites": {"Au": {"isomer_shift_mm_per_s": null, "quadrupole_splitting_mm_per_s": 3.58, "Vzz_1e21_V_per_m2": 33.7, "asymmetry": 0.13, "Vzz_axis": "at 87° to its shortest bond (to Se)"}}}, "ground_state": {"method": "r²SCAN+rVV10", "program": "dft", "energy_above_hull_meV_per_atom": 104, "magnetic_order": "none"}, "notes_on_the_results": {"notes": ["The parameters are for atoms at rest. Velocities are for the γ ray of 77.3 keV. The splitting has the sign of eQVzz, for the ground level's tabulated quadrupole moment Q of +547 mb (Stone, IAEA, INDC(NDS)-0833, 2021).", "At Au the isomer shift comes out as +0.49 mm/s.", "By Löwdin's projections in the DFT code, Au's d orbitals hold 9.59 electrons, and dxy + dx²−y² − (dxz + dyz)/2 − dz² is −0.18, with z along the axis of Vzz. These counts move charge from anions to cations, so they compare only between sites with like neighbours, and to about 0.03 electron. A positive imbalance makes Vzz more positive, but uneven p orbitals, which aren't counted, often outweigh it.", "The isomer shift is against a source in Pt, from the density at the nucleus by a straight line that is fitted to the measured shifts of 12 sites. It misses those by nearly a fifth of their range, so the shift isn't given as a value."]}, "run_times": {"this_property": ["r²SCAN+rVV10 single point with electric field gradients (6 atoms, 2,904 k-points): 39 s on 16 vCPUs (Intel Xeon).", "r²SCAN+rVV10 single point with electric field gradients on a coarser k-mesh as a check (6 atoms, 1,344 k-points): 71 s on 4 vCPUs (Intel Xeon).", "r²SCAN+rVV10 single point (6 atoms, 640 k-points): 14 s on 16 vCPUs (Intel Xeon).", "Together these used 19 vCPU-minutes."]}}